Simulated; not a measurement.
{"property": "capture of carriers at a defect's level", "host": "Hf₀.₅Zr₀.₅O₂ in hafnia's polar orthorhombic form, with Hf and Zr in alternate (001) planes", "formula": "HfZrO4", "space_group": "Pc", "defect": "Y on a site of Hf next to a vacancy of O", "symbol": "Y_Hf–v_O", "level": "(+1/0)", "lies_on": "site 2 of O's 4 kinds (2 Hf and 1 Zr at a mean 2.11 Å in the crystal)", "series": ["Capture at the levels of Y_Hf–v_O in Hf₀.₅Zr₀.₅O₂ in hafnia's polar orthorhombic form, with Hf and Zr in alternate (001) planes", "Capture at the (+1/0) level of Y_Hf in Hf₀.₅Zr₀.₅O₂ in hafnia's polar orthorhombic form, with Hf and Zr in alternate (001) planes, alone and with a neighbouring defect", "Capture at the (+1/0) level of v_O in Hf₀.₅Zr₀.₅O₂ in hafnia's polar orthorhombic form, with Hf and Zr in alternate (001) planes, alone and with a neighbouring defect"], "method": "Every value is calculated by DFT, and not measured, in our plane-wave PAW DFT code. Each is under its method's name: the screened hybrid HSE06; DD-r²SCAN, which is r²SCAN with a share of 1/ε∞ = 0.205 of unscreened exact exchange; the middle-range hybrid HISS; or plain r²SCAN, whose gap is too narrow. The cell has 144 sites, on r²SCAN's lattice, with one mean-value k-point and smooth cutoffs centred on 510 eV (HSE06 and HISS) and 540 eV (DD-r²SCAN and r²SCAN). Each charge's start came from a search of many sites, shapes and spins in r²SCAN and HSE06, on an earlier build. HSE06 relaxed those starts. To find two states that a downhill path joins, one charge's structure is then given the other charge and relaxed. Each method relaxed both states at those spins, and followed each along the line through the minima, with closed shells kept unpolarised. Lower electronic states were searched for at both minima's structures, and not at the other points. The points take a looser SCF tolerance than the default, which moved a test's energy by under 0.2 meV. Where the carrier leaves its orbital on the defect, the difference of the two curves is extended as a straight line. Levels have Kumagai and Oba's correction (Phys. Rev. B 89, 195205), and count from that method's own band edges. The ions beyond the cell are added, as a second vibration that a point charge displaces, to the relaxation energies, Huang–Rhys factors, light, barriers and cross-sections. Cross-sections follow Alkauskas, Yan and Van de Walle (Phys. Rev. B 90, 075202), on each method's anharmonic curves. All take HSE06's electron–phonon coupling with the bands within 26 meV of the edge, uncorrected for the cell's charge, and a point charge's Sommerfeld factor at HSE06's harmonic mean mass. That analysis is by our own code. There is no spin–orbit coupling, dispersion term, vibrational entropy or narrowing of the gap by vibrations.", "lab_check": {"result": "This kind missed most of the marks that were set before it was compared with measurements. Only its levels passed. The figures are HSE06's, mostly for Si, Ge and GaN, and no gate oxide or silicon nitride was checked.", "levels": "Passed in HSE06 and DD-r²SCAN, and missed in the other two. 55 of 57 were found, and missed by 0.13 eV on average (10% of the gap), and by up to 0.67. DD-r²SCAN's missed by 0.13, HISS's by 0.18 and r²SCAN's by 0.28. Differences within a host missed by 0.14 eV, which is 90% of their mean size, though those over 0.2 eV had the right sign in 93% of pairs. The only three in oxides (Ga₂O₃ and ZnO) were all about 0.4 eV too shallow (34 to 71% of their depth). HSE06's gaps of GaN and AlN are 8% too narrow, and the other hybrids' 5 to 16% too wide. Oxides' gaps may be further off.", "relaxation_energies": "Missed. 20 were too large by 0.17 eV on average (53% of the measured mean), as an offset and not a factor, and the other hybrids' were larger still. In GaN about 0.07 eV of that comes from how the measured ones are defined. Changes within a host were good to 28%, and those over 0.1 eV had the right sign in 96% of pairs. Ten phonon energies were 37% too low, largely as they leave out the ions beyond the cell.", "light": "Missed. All 16 energies were too low, by 0.45 eV on average (17%; DD-r²SCAN's missed by 12% and HISS's by 11%) and by up to 1.3 in ZnO, though changes over 0.2 eV within a host all had the right sign. Ten widths in GaN were within 11% on average, but their order was unreliable.", "cross_sections": "Missed badly. 30 of 44 got a value. The 16 that release under three times their relaxation energy were off by a median factor of 10, and by up to 10⁵. The other 14 were off by a median factor of about 6,000, and by up to 10¹⁰ or more, nearly all too low, as were all 7 at attractive centres.", "barriers": "Missed. The cross-sections' own had a value for only 11, which missed by 0.02 eV on average, or as much as their size. Of the 16 classical barriers on the curves, 8 were under 0.1 eV, and the rest were 0.12 to 2.3 eV. So a high barrier or a small cross-section here doesn't show that the real capture is slow."}, "known_error": "A random sample, of 69 levels of 25 defects, was repeated in HSE06 in a cell about twice as large, at one k-point. In gaps over 2 eV the levels moved by 0.3% of the gap on average, the relaxation energies by 1.5% of their mean and the barriers by 5% of theirs. In narrower gaps those were 1.3%, 7% and 27%, the last mostly in a few cases. Cross-sections typically moved under twofold, but at worst by over 10⁵ (in Ge). By the later, fuller set of those repeats, about one in nine distances between the minima, and one in seven Huang–Rhys factors, moved by 10% or more. Searching 26 crossings in all coordinates changed their barriers by about 20% of their mean, and lowered 5 by over 0.1 eV. In a small cell, VASP's HSE06 repeated 172 sums of the two relaxation energies to 0.3% of their mean in the wider gaps, and to 0.5% in the narrower. In one more it ended in another electronic state, and was 55% higher. A barrier that rests on an extended curve is rough. Searching 61 defects again, with three times the random moves, found a lower state at 7 of their 183 stable charges (4%).", "definitions": "Q is the mass-weighted distance along the straight line from the higher charge's minimum (x = 0) to the lower's (x = 1). A charge's relaxation energy is its energy at the other's structure above its own minimum. Its phonon energy is from the cell's curvature along Q about that minimum, and its Huang–Rhys factor counts the phonons in its relaxation. A barrier on the curves is the least classical energy at which the two states meet, with the carrier at its band's edge. Tunnelling or a crossing off the line can make a real activation energy far lower, and a repulsive centre's field adds to it. Marcus's is (released − λ)²/4λ, for the mean relaxation energy λ, where the two are within twofold. A capture is inverted if it releases more than the final charge's relaxation energy. Light's energies are vertical ones, between the level and that band's edge. They're given where they lie in the gap and both charges keep the carrier on the defect, and don't show that it glows. A width is at half height, for a Gaussian. It takes one vibration along the line for all those in the cell, and so is narrower than they would give wherever soft and stiff ones both take part. A cross-section is for direct capture by many phonons alone, into one final structure, and is the coefficient over √(3kT/m), with the density-of-states mass. It leaves out capture through excited or hydrogen-like states, other vibrations, Auger capture and light, so a real one can be far larger. The carrier is taken to be in its band, though many oxides trap holes by themselves. A host's atom between the sites, with an empty site beside it, has sometimes just swung aside by about 1 Å, with its bonds whole. A small v is a vacancy.", "notes_with_values_in_HSE06_unless_they_name_another_method": ["In this host HSE06 traps a hole with no defect, about 0.35 eV from its band's edge. So a defect binds one only by as much as its level is deeper than that."], "band_gap_eV": {"HSE06": 5.62, "DD-r²SCAN": 6.33, "HISS": 6.49, "r²SCAN": 4.47}, "level_above_valence_band_eV": {"HSE06": 3.89, "DD-r²SCAN": 4.21, "HISS": 4.51, "r²SCAN": 3.06}, "distance_between_the_minima_u½Å": {"HSE06": 2.98, "DD-r²SCAN": 2.99, "HISS": 3.01, "r²SCAN": 2.95}, "longest_move_of_an_atom_Å": {"HSE06": 0.23, "DD-r²SCAN": 0.23, "HISS": 0.24, "r²SCAN": 0.23}, "part_of_each_relaxation_energy_from_ions_beyond_the_cell_eV": 0.29, "states": [{"charge": 1, "net_spin_μB": 0, "structure_in_HSE06": "One Y lies on a 7-fold site of Hf, with 7 O at 2.18 to 2.89 Å. A 3-fold site of O is empty, 2.11 Å from the Y.", "relaxation_energy_eV": {"HSE06": 1.14, "DD-r²SCAN": 1.17, "HISS": 1.23, "r²SCAN": 1.07}, "phonon_energy_meV": {"HSE06": 28, "DD-r²SCAN": 29, "HISS": 30, "r²SCAN": 28}, "Huang_Rhys_factor": {"HSE06": 34.0, "DD-r²SCAN": 34.0, "HISS": 35.0, "r²SCAN": 32.0}}, {"charge": 0, "net_spin_μB": 1, "structure_in_HSE06": "One Y lies on a 7-fold site of Hf, with 7 O at 2.21 to 3.01 Å. A 3-fold site of O is empty, 2.00 Å from the Y.", "relaxation_energy_eV": {"HSE06": 1.14, "DD-r²SCAN": 1.18, "HISS": 1.23, "r²SCAN": 1.06}, "phonon_energy_meV": {"HSE06": 29, "DD-r²SCAN": 30, "HISS": 30, "r²SCAN": 28}, "Huang_Rhys_factor": {"HSE06": 32.0, "DD-r²SCAN": 33.0, "HISS": 34.0, "r²SCAN": 31.0}}], "electron_capture": {"reaction": "Y_Hf–v_O(+1) + e⁻ → Y_Hf–v_O(0)", "centre": "attractive", "energy_released_eV": {"HSE06": 1.73, "DD-r²SCAN": 2.12, "HISS": 1.98, "r²SCAN": 1.41}, "barrier_rests_on_an_extended_curve_in": "r²SCAN", "barrier_on_the_curves_eV": {"HSE06": 0.09, "r²SCAN": 0.03}, "Marcus's_barrier_eV": {"HSE06": 0.08, "DD-r²SCAN": 0.19, "HISS": 0.11, "r²SCAN": 0.03}, "emitted_light_eV": {"HSE06": 0.59, "DD-r²SCAN": 0.94, "HISS": 0.75, "r²SCAN": 0.35}, "its_width_at_0_K_eV": {"DD-r²SCAN": 0.51, "HISS": 0.52}, "absorbed_light_that_frees_the_carrier_eV": {"HSE06": 2.87, "DD-r²SCAN": 3.29, "HISS": 3.21, "r²SCAN": 2.48}, "doubts_on_the_cross_section": "A value over 2.4e-14 cm² passes what s-wave scattering allows at 300 K, so it only shows that the capture is very fast.", "direct_multiphonon_cross_section_at_300_K_cm²": {"HSE06": 1.2e-14, "DD-r²SCAN": 5.5e-16, "HISS": 4.4e-15, "r²SCAN": 5.2e-14}, "its_range_among_the_hybrids_in_decades": 1.3, "in_HSE06": {"coupling_eV_per_u½Å": 0.022, "coupling_taken_at": "Y_Hf–v_O(0)", "Sommerfeld_factor_at_300_K": 9.2, "coefficient_at_300_K_cm³_per_s": 1.1e-07, "cross_section_cm²": {"150 K": 1.3e-14, "450 K": 1.3e-14}, "its_activation_energy_near_300_K_eV": 0.0}}, "hole_capture": {"reaction": "Y_Hf–v_O(0) + h⁺ → Y_Hf–v_O(+1)", "centre": "neutral", "energy_released_eV": {"HSE06": 3.89, "DD-r²SCAN": 4.21, "HISS": 4.51, "r²SCAN": 3.06}, "barrier_on_the_curves_eV": {"HISS": "over 2.5"}, "Marcus's_barrier_eV": {"HSE06": 1.66, "DD-r²SCAN": 1.96, "HISS": 2.19, "r²SCAN": 0.93}, "emitted_light_eV": {"HSE06": 2.75, "DD-r²SCAN": 3.04, "HISS": 3.28, "r²SCAN": 1.99}, "its_width_at_0_K_eV": {"HSE06": 0.51, "DD-r²SCAN": 0.52, "HISS": 0.53, "r²SCAN": 0.5}, "absorbed_light_that_frees_the_carrier_eV": {"HSE06": 5.02, "DD-r²SCAN": 5.39, "HISS": 5.75, "r²SCAN": 4.12}, "doubts_on_the_cross_section": "In HSE06 the capture releases over three times its relaxation energy, where one vibration gives far too little, and other routes usually take over.", "direct_multiphonon_cross_section_at_300_K_cm²": {"HSE06": "under 1e-24", "DD-r²SCAN": "under 1e-24", "HISS": "under 1e-24", "r²SCAN": "under 1e-24"}, "in_HSE06": {"coupling_eV_per_u½Å": 0.0069, "coupling_taken_at": "Y_Hf–v_O(+1)", "Sommerfeld_factor_at_300_K": 1.0}}, "agreement_between_methods": {"the_level_lies": {"in the gap's upper half": "HSE06, DD-r²SCAN, HISS and r²SCAN"}, "the_lower_barrier_on_the_curves_is": {"the electron's": "HSE06, DD-r²SCAN, HISS and r²SCAN"}, "the_electron's_capture_is": {"inverted": "HSE06, DD-r²SCAN, HISS and r²SCAN"}, "the_hole's_capture_is": {"inverted": "HSE06, DD-r²SCAN, HISS and r²SCAN"}, "range_of_λ_among_the_hybrids_as_percent_of_its_mean": 8}, "atoms_in_HSE06": {"orbital_that_takes_the_carrier": "By Löwdin's projections at x = 0.5 and one k-point, which can make like atoms differ, it has 32% on Zr1 (mostly d), 22% on Y1 (mostly d) and 15% on Hf1 (mostly d), and 3% on the half of the atoms that is furthest from the defect.", "bonds_and_near_distances_that_change_most_Å_from_+1_to_0": ["Zr1–Hf1 3.822 → 3.603", "Zr1–Y1 4.017 → 3.803", "Hf1–O11 2.960 → 3.142", "Hf1–Y1 3.985 → 3.821", "Zr2–O2 2.319 → 2.172", "O8–Y1 2.893 → 3.014", "O10–Zr1 2.107 → 2.198", "O3–Y1 2.221 → 2.309", "Hf2–O2 2.425 → 2.338"], "shortest_distances_between_a_vacancy's_neighbours_Å": ["Zr–Hf 3.82 → 3.60 (3.43 in the perfect crystal)", "Hf–Y 3.98 → 3.82 (3.77 in the perfect crystal)", "Zr–Y 4.02 → 3.80 (3.72 in the perfect crystal)"], "columns": "atom | place at x = 0, in Å from the defect's middle | move to x = 1, in Å | moments at x = 0 and 1, in μB | Bader charges likewise", "nearest_atoms": ["Y1 | 0.44 -0.87 0.41 | -0.04 0.08 -0.07 | 0.00 0.20 | 2.25 2.17", "O1 | -0.99 -1.93 1.66 | -0.01 0.03 -0.03 | 0.00 0.00 | -1.38 -1.38", "O2 | -1.13 2.88 -0.94 | -0.03 0.23 -0.02 | 0.00 0.04 | -1.41 -1.43", "O3 | 1.73 -2.20 1.63 | -0.01 0.01 -0.02 | 0.00 0.01 | -1.38 -1.38", "O4 | 2.07 0.33 -0.52 | 0.10 -0.04 0.01 | 0.00 0.02 | -1.40 -1.40", "O5 | 1.05 0.23 2.26 | -0.02 0.00 -0.02 | 0.00 0.00 | -1.36 -1.37", "O6 | 1.57 -2.24 -0.98 | -0.01 0.00 -0.01 | 0.00 0.00 | -1.40 -1.40", "O7 | -1.16 -1.80 -0.98 | -0.02 -0.04 -0.01 | 0.00 0.01 | -1.40 -1.40", "Hf1 | -2.38 1.95 0.40 | 0.10 -0.01 -0.06 | 0.00 0.18 | 2.74 2.63", "Zr1 | 0.20 1.98 -2.42 | -0.05 -0.06 0.10 | 0.00 0.29 | 2.70 2.34", "O8 | -1.48 0.75 1.84 | -0.09 0.05 0.13 | 0.00 0.02 | -1.40 -1.41", "O9 | -2.97 0.23 -0.47 | -0.03 -0.02 0.04 | 0.00 0.02 | -1.39 -1.40", "Hf2 | 0.45 4.21 0.32 | 0.00 0.01 -0.01 | 0.00 0.01 | 2.78 2.78", "O10 | 1.72 2.89 -3.56 | 0.00 -0.01 0.03 | 0.00 0.01 | -1.38 -1.39", "Zr2 | -2.52 4.25 -2.20 | 0.00 0.00 -0.02 | 0.00 0.01 | 2.74 2.74", "O11 | -4.19 0.26 2.03 | -0.06 -0.05 0.05 | 0.00 0.00 | -1.38 -1.37"]}, "curves_in_HSE06": {"columns": "x | Q in u½Å | the cell's energy in eV above its own minimum, of Y_Hf–v_O(+1) | of Y_Hf–v_O(0). Brackets mark a point that the curve leaves out, as one charge's electrons are changing their state there or before it, and a dash one that wasn't obtained.", "points": ["-1.73 | -5.15 | 2.604 | –", "-1.27 | -3.79 | 1.403 | –", "-0.84 | -2.49 | 0.602 | (2.192)", "-0.41 | -1.21 | 0.141 | 1.578", "0.00 | 0.00 | 0.000 | 0.849", "0.25 | 0.75 | 0.054 | 0.489", "0.50 | 1.49 | 0.215 | 0.221", "0.75 | 2.24 | 0.482 | 0.056", "1.00 | 2.98 | 0.856 | 0.000", "1.40 | 4.16 | 1.666 | 0.146", "1.80 | 5.37 | 2.767 | 0.606", "2.21 | 6.59 | 4.159 | 1.404", "2.64 | 7.87 | 5.897 | 2.602"]}, "host_crystal": {"primitive_cell_Å": ["0.0000 5.0511 0.0000", "-0.0077 0.0000 5.0781", "5.2654 0.0000 -0.0080"], "supercell_matrix": [[-2, 1, -1], [1, -2, -1], [-1, -2, 1]], "nearest_image_Å": 12.5, "means_over_directions_in_r²SCAN": {"optical_permittivity": 4.88, "static_permittivity": 23.6, "mean_longitudinal_optical_phonon_meV": 83}, "masses_of_one_band_and_valley_in_HSE06": {"electron": {"density_of_states": 1.8, "harmonic_mean": 1.8}, "hole": {"density_of_states": 2.5, "harmonic_mean": 1.7}}}, "run_times": ["HSE06 relaxation and search for lower electronic states in our DFT code, 3 runs (143 atoms): 26 to 33 s each on one H100.", "HSE06 in our DFT code: both charges' relaxations, the points of both curves, and the searches for lower electronic states (143 atoms): 250 s on one H100.", "HSE06 relaxation of the perfect supercell, and band edges in the primitive cell, in our DFT code (144 atoms): 24 s on one H200.", "HSE06 electron–phonon couplings with the band edges in our DFT code (143 atoms): 140 s on one H100.", "DD-r²SCAN in our DFT code: both charges' relaxations, the points of both curves, and the searches for lower electronic states (143 atoms): 260 s on one H100.", "DD-r²SCAN relaxation of the perfect supercell, and band edges in the primitive cell, in our DFT code (144 atoms): 24 s on one H200.", "HISS in our DFT code: both charges' relaxations, the points of both curves, and the searches for lower electronic states (143 atoms): 275 s on one H100.", "HISS relaxation of the perfect supercell, and band edges in the primitive cell, in our DFT code (144 atoms): 34 s on one H200.", "r²SCAN in our DFT code: both charges' relaxations, the points of both curves, and the searches for lower electronic states (143 atoms): 1,024 s on 32 vCPUs (AMD EPYC 9755).", "r²SCAN relaxation of the perfect supercell, and band edges in the primitive cell, in our DFT code (144 atoms): 17 s on 32 vCPUs (AMD EPYC)."]}